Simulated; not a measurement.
{"material": "amorphous Si₀.₇Al₀.₃N₁.₂₃ on GaN", "family": "amorphous insulators on GaN and silicon carbide", "design": {"channel": "GaN", "host": "Si", "guest": "Al", "share": 0.3, "nitrogen": 1}, "what": "one cell of amorphous Si₀.₇Al₀.₃N₁.₂₃", "formula": "Al18N74Si42", "method": "Quenched from the melt with the learned potential PET-MAD, which also gave the vibrations, and relaxed with its cell in r²SCAN (our DFT code). The gap with vibrations is from one snapshot, so its difference from the gap at rest is noisy. A gap is at Γ. It passes over one filled level for every 20 anions, and up to as many empty ones that are spread over fewer than ten atoms. The optical permittivity is from r²SCAN in VASP.", "check_against_measurements": {"summary": "Barriers for holes were compared with 18 photoemission values from three groups, mostly of simple oxides on GaN. A change of insulator within one group's values was 0.63 eV off, against 1.03 eV for predicting no change, but among the metal oxides alone it was hardly better than predicting no change. Barriers for electrons failed the same check (1.6 eV off, no better than no change), and oxynitrides, the interface's own dipole and the other properties are unchecked.", "properties": {"barrier for holes": {"bar": "missed, with an error in a change of 0.63 eV, where 0.5 was allowed and predicting no change gives 1.03", "least_change_taken_as_resolved": "0.65 eV"}}, "failed": {"barrier for electrons": "an error in a change of 1.63 eV, against a bar of 0.50 and 1.60 for predicting no change"}}, "known_limit": "Against 12 measured cases on GaN and SiC, ten of this method's conduction edges were within about 0.8 eV, as often high as low. MgO's was about 3 eV too low, and that of an oxide of Al and Ti 1.5 eV too high. So a change in the barrier for electrons between insulators was no better than predicting none.", "caveats": ["By our own rule, a cell is partly crystallised if its cations' strongest Bragg peak is over half a perfect crystal's. Glassy ones have 0.15 to 0.4 of it, and some lie between.", "The hybrid's gaps of these glasses can miss those of real films by about 2 eV either way. Silica's is 9.9 eV against a measured 8.9 (Afanas'ev and Stesmans, 2000), and MgO's barriers on GaN are 2.3 eV for holes and 0.1 for electrons, against a measured 1.2 and 2.8 (Supardan and colleagues, 2019)."], "quench_ps": 13.8, "partly_crystallised": false, "density_g_cm3": 2.669, "optical_permittivity_zz": 3.817, "gap_ev": {"r2scan": 3.132, "hse06": 4.002, "dielectric_dependent_pbe0": 4.851, "dielectric_dependent_pbe0_with_vibrations": 4.688}, "cations": {"Al": {"anions_around": 3.889, "median_bond_angstrom": 1.884}, "Si": {"anions_around": 3.952, "median_bond_angstrom": 1.738}}, "largest_force_left_ev_angstrom": 0.026, "structure_from_learned_potential": {"lattice_angstrom": [[11.897, 0.0, 0.0], [0.0, 11.897, 0.0], [0.0, 0.0, 11.897]], "sites_fractional": [["Al", 0.0294, 0.108, 0.639], ["N", 0.5206, 0.7786, 0.8975], ["N", 0.1413, 0.2418, 0.8526], ["Al", 0.8376, 0.591, 0.1799], ["N", 0.6178, 0.0491, 0.1165], ["N", 0.5315, 0.4599, 0.8526], ["N", 0.4419, 0.3793, 0.4605], ["N", 0.8366, 0.3984, 0.5497], ["Si", 0.0017, 0.9812, 0.0634], ["Si", 0.4686, 0.3534, 0.9354], ["N", 0.0878, 0.6349, 0.0355], ["Si", 0.1092, 0.6474, 0.7435], ["Al", 0.5264, 0.8219, 0.7528], ["Si", 0.4361, 0.8142, 0.0039], ["N", 0.6181, 0.4576, 0.6247], ["N", 0.7545, 0.5094, 0.8384], ["Si", 0.5297, 0.6304, 0.8692], ["Al", 0.9662, 0.718, 0.9805], ["N", 0.8652, 0.0381, 0.0636], ["Si", 0.5228, 0.9453, 0.1428], ["Si", 0.1231, 0.1545, 0.1003], ["N", 0.3167, 0.0944, 0.6106], ["N", 0.2555, 0.0689, 0.1192], ["Al", 0.7272, 0.1261, 0.4198], ["Si", 0.1058, 0.4903, 0.5248], ["N", 0.827, 0.6147, 0.6398], ["N", 0.2698, 0.029, 0.3688], ["Si", 0.6843, 0.6825, 0.36], ["Si", 0.9497, 0.1481, 0.2551], ["Si", 0.7089, 0.3458, 0.5792], ["N", 0.5341, 0.2265, 0.8952], ["N", 0.5187, 0.7923, 0.1275], ["N", 0.6239, 0.8741, 0.6496], ["N", 0.2218, 0.294, 0.3491], ["Si", 0.5998, 0.8945, 0.5084], ["Si", 0.1962, 0.3291, 0.9557], ["Si", 0.2062, 0.9999, 0.239], ["N", 0.342, 0.4322, 0.2461], ["Si", 0.4208, 0.63, 0.6769], ["N", 0.4665, 0.9556, 0.2697], ["Si", 0.31, 0.4005, 0.3949], ["N", 0.0977, 0.1095, 0.5061], ["N", 0.4929, 0.5627, 0.1775], ["Al", 0.7161, 0.3423, 0.1932], ["Si", 0.9511, 0.3431, 0.6232], ["N", 0.3774, 0.4965, 0.657], ["Si", 0.5608, 0.2146, 0.7567], ["Si", 0.7445, 0.5822, 0.9568], ["Si", 0.3243, 0.0337, 0.0033], ["N", 0.2955, 0.0623, 0.8669], ["N", 0.131, 0.6005, 0.6154], ["N", 0.4362, 0.9568, 0.0253], ["Si", 0.8717, 0.1867, 0.0235], ["Si", 0.3556, 0.8599, 0.5809], ["Si", 0.4709, 0.4088, 0.6012], ["N", 0.4744, 0.1557, 0.4157], ["Al", 0.5914, 0.1966, 0.0386], ["Si", 0.6606, 0.0138, 0.6624], ["Al", 0.9641, 0.3617, 0.2198], ["N", 0.663, 0.2606, 0.4745], ["Al", 0.0965, 0.2493, 0.434], ["N", 0.2059, 0.8605, 0.2072], ["N", 0.9715, 0.2274, 0.1226], ["Si", 0.5865, 0.6619, 0.1321], ["N", 0.2184, 0.8998, 0.5608], ["Al", 0.3259, 0.4839, 0.8048], ["N", 0.0751, 0.4121, 0.9589], ["N", 0.9791, 0.551, 0.4568], ["Si", 0.8488, 0.5414, 0.5192], ["N", 0.7022, 0.6636, 0.2226], ["N", 0.7418, 0.2205, 0.0917], ["Al", 0.8861, 0.5444, 0.7595], ["Al", 0.1753, 0.9012, 0.7091], ["N", 0.9164, 0.2065, 0.6608], ["Si", 0.2184, 0.0371, 0.5108], ["Al", 0.6759, 0.6143, 0.6136], ["N", 0.3866, 0.8962, 0.7193], ["N", 0.6774, 0.0172, 0.5109], ["N", 0.4741, 0.2846, 0.6663], ["Si", 0.1463, 0.1008, 0.8565], ["N", 0.5599, 0.6612, 0.7138], ["N", 0.581, 0.3461, 0.2739], ["N", 0.2305, 0.5066, 0.4488], ["N", 0.0722, 0.355, 0.5473], ["Si", 0.2126, 0.3559, 0.2166], ["N", 0.1351, 0.7247, 0.4045], ["N", 0.5247, 0.0833, 0.7017], ["N", 0.8091, 0.0982, 0.285], ["N", 0.2035, 0.2768, 0.0939], ["N", 0.9913, 0.633, 0.8376], ["N", 0.6096, 0.7911, 0.406], ["Si", 0.2666, 0.7007, 0.8682], ["Si", 0.0822, 0.5447, 0.9242], ["N", 0.9765, 0.645, 0.2381], ["N", 0.3863, 0.6328, 0.8244], ["Si", 0.65, 0.4312, 0.7765], ["Si", 0.0233, 0.6496, 0.3698], ["Si", 0.4165, 0.0319, 0.3764], ["N", 0.9781, 0.2561, 0.3377], ["N", 0.0941, 0.0242, 0.7482], ["N", 0.2919, 0.7679, 0.9945], ["Si", 0.8153, 0.1872, 0.7657], ["Si", 0.3794, 0.0386, 0.7315], ["N", 0.8805, 0.2271, 0.8894], ["N", 0.327, 0.3787, 0.9158], ["N", 0.8306, 0.438, 0.1963], ["N", 0.2133, 0.6543, 0.1914], ["N", 0.3633, 0.7164, 0.582], ["N", 0.8456, 0.6392, 0.0296], ["Si", 0.227, 0.7534, 0.2991], ["N", 0.4496, 0.92, 0.481], ["Si", 0.5403, 0.2854, 0.397], ["Si", 0.1711, 0.7729, 0.0872], ["N", 0.6149, 0.6124, 0.9958], ["Al", 0.3552, 0.5946, 0.2372], ["Al", 0.2407, 0.6532, 0.5076], ["N", 0.0813, 0.0733, 0.9846], ["N", 0.509, 0.3357, 0.0729], ["Si", 0.7519, 0.0789, 0.1517], ["N", 0.9643, 0.4168, 0.7423], ["N", 0.175, 0.7701, 0.7821], ["Al", 0.4452, 0.166, 0.5712], ["N", 0.7281, 0.5942, 0.4546], ["Al", 0.004, 0.3205, 0.8527], ["N", 0.0976, 0.4449, 0.2082], ["Al", 0.4667, 0.8189, 0.3448], ["Si", 0.4837, 0.4166, 0.1882], ["N", 0.1956, 0.5701, 0.8412], ["N", 0.7482, 0.0667, 0.7541], ["N", 0.6976, 0.29, 0.729], ["N", 0.0383, 0.8438, 0.0428], ["N", 0.3574, 0.7137, 0.3413], ["N", 0.0637, 0.0536, 0.2067], ["Si", 0.0908, 0.5794, 0.1695]]}, "structure_after_r2scan": {"lattice_angstrom": [[11.668, 0.144, 0.038], [0.144, 12.127, -0.076], [0.038, -0.076, 11.88]], "sites_fractional": [["Al", 0.0286, 0.1082, 0.638], ["N", 0.5224, 0.7958, 0.8941], ["N", 0.1385, 0.2381, 0.8588], ["Al", 0.8359, 0.585, 0.1788], ["N", 0.618, 0.0484, 0.1162], ["N", 0.523, 0.4453, 0.8496], ["N", 0.4412, 0.3784, 0.4624], ["N", 0.8376, 0.3966, 0.5484], ["Si", 0.0031, 0.9791, 0.0635], ["Si", 0.4689, 0.3471, 0.9381], ["N", 0.0888, 0.6339, 0.0376], ["Si", 0.1099, 0.6461, 0.7466], ["Al", 0.5252, 0.8322, 0.7483], ["Si", 0.4344, 0.8203, 0.0047], ["N", 0.6161, 0.4557, 0.6258], ["N", 0.7517, 0.504, 0.8382], ["Si", 0.5345, 0.6573, 0.8665], ["Al", 0.9639, 0.7153, 0.9834], ["N", 0.8657, 0.0387, 0.0603], ["Si", 0.5252, 0.9457, 0.1425], ["Si", 0.1226, 0.1535, 0.1001], ["N", 0.3122, 0.0949, 0.6085], ["N", 0.2567, 0.07, 0.1232], ["Al", 0.7287, 0.125, 0.4207], ["Si", 0.1066, 0.4887, 0.5271], ["N", 0.8275, 0.6086, 0.6405], ["N", 0.2699, 0.0297, 0.3684], ["Si", 0.6834, 0.6795, 0.3602], ["Si", 0.9504, 0.1501, 0.2542], ["Si", 0.7097, 0.3437, 0.5791], ["N", 0.5324, 0.2196, 0.8968], ["N", 0.5189, 0.7934, 0.1256], ["N", 0.6271, 0.8791, 0.6486], ["N", 0.2252, 0.2963, 0.3481], ["Si", 0.6041, 0.896, 0.5068], ["Si", 0.195, 0.3277, 0.9576], ["Si", 0.206, 0.999, 0.2395], ["N", 0.3426, 0.4346, 0.2461], ["Si", 0.4208, 0.633, 0.6789], ["N", 0.4725, 0.9558, 0.2712], ["Si", 0.3104, 0.4016, 0.3942], ["N", 0.0934, 0.1118, 0.5024], ["N", 0.4942, 0.5608, 0.1741], ["Al", 0.7133, 0.341, 0.1878], ["Si", 0.9532, 0.3419, 0.6237], ["N", 0.3789, 0.5025, 0.661], ["Si", 0.558, 0.2146, 0.7564], ["Si", 0.7426, 0.5773, 0.9558], ["Si", 0.3241, 0.0373, 0.0032], ["N", 0.2976, 0.0631, 0.8658], ["N", 0.1274, 0.5992, 0.6175], ["N", 0.4355, 0.9581, 0.0283], ["Si", 0.8722, 0.1833, 0.0207], ["Si", 0.3542, 0.8596, 0.576], ["Si", 0.4685, 0.4089, 0.6031], ["N", 0.4752, 0.1557, 0.4167], ["Al", 0.5908, 0.1918, 0.0388], ["Si", 0.6617, 0.0164, 0.6596], ["Al", 0.9655, 0.3607, 0.2134], ["N", 0.6649, 0.2585, 0.4756], ["Al", 0.098, 0.2507, 0.4326], ["N", 0.2041, 0.8604, 0.2111], ["N", 0.9727, 0.2249, 0.1195], ["Si", 0.5834, 0.6624, 0.1308], ["N", 0.2148, 0.9017, 0.5571], ["Al", 0.3466, 0.486, 0.8156], ["N", 0.0738, 0.4147, 0.9588], ["N", 0.9803, 0.5467, 0.4556], ["Si", 0.8489, 0.5362, 0.5185], ["N", 0.6993, 0.6604, 0.2221], ["N", 0.741, 0.2167, 0.0919], ["Al", 0.887, 0.5408, 0.7603], ["Al", 0.1761, 0.8989, 0.7086], ["N", 0.9151, 0.2088, 0.6578], ["Si", 0.2154, 0.0369, 0.5091], ["Al", 0.6753, 0.6096, 0.6135], ["N", 0.3812, 0.8998, 0.7152], ["N", 0.6815, 0.0158, 0.5089], ["N", 0.4697, 0.2852, 0.6656], ["Si", 0.1453, 0.0995, 0.8566], ["N", 0.563, 0.6676, 0.7142], ["N", 0.5809, 0.3454, 0.2765], ["N", 0.2315, 0.5074, 0.4505], ["N", 0.0768, 0.3551, 0.548], ["Si", 0.2143, 0.3552, 0.2159], ["N", 0.1325, 0.7222, 0.4075], ["N", 0.5219, 0.0858, 0.6987], ["N", 0.8107, 0.0993, 0.2848], ["N", 0.204, 0.2736, 0.0946], ["N", 0.9901, 0.63, 0.8398], ["N", 0.6154, 0.7932, 0.4051], ["Si", 0.2655, 0.7024, 0.8707], ["Si", 0.0855, 0.5444, 0.9253], ["N", 0.9724, 0.6421, 0.241], ["N", 0.3923, 0.6389, 0.8292], ["Si", 0.6454, 0.4282, 0.7765], ["Si", 0.0214, 0.6468, 0.3724], ["Si", 0.4186, 0.0327, 0.3773], ["N", 0.9807, 0.2591, 0.3325], ["N", 0.0951, 0.0247, 0.7464], ["N", 0.2913, 0.7708, 0.9957], ["Si", 0.8144, 0.1895, 0.764], ["Si", 0.3762, 0.0405, 0.7287], ["N", 0.8791, 0.2276, 0.8884], ["N", 0.3255, 0.379, 0.9214], ["N", 0.8281, 0.4351, 0.1885], ["N", 0.2122, 0.6565, 0.1941], ["N", 0.3621, 0.7175, 0.5829], ["N", 0.8433, 0.634, 0.0293], ["Si", 0.226, 0.7549, 0.3028], ["N", 0.4508, 0.9199, 0.4798], ["Si", 0.5404, 0.284, 0.398], ["Si", 0.17, 0.7718, 0.0914], ["N", 0.6099, 0.6188, 0.9885], ["Al", 0.3561, 0.5956, 0.2394], ["Al", 0.238, 0.6508, 0.5114], ["N", 0.0849, 0.0671, 0.9851], ["N", 0.5156, 0.3353, 0.0742], ["Si", 0.7531, 0.0798, 0.1517], ["N", 0.9651, 0.4133, 0.7437], ["N", 0.1733, 0.7692, 0.7812], ["Al", 0.4391, 0.1693, 0.5714], ["N", 0.7248, 0.5913, 0.4551], ["Al", 0.002, 0.3218, 0.856], ["N", 0.0986, 0.4462, 0.2063], ["Al", 0.4693, 0.8216, 0.3431], ["Si", 0.4856, 0.4174, 0.1888], ["N", 0.2018, 0.572, 0.8436], ["N", 0.7495, 0.0708, 0.7504], ["N", 0.6955, 0.2896, 0.7281], ["N", 0.0359, 0.8409, 0.0458], ["N", 0.3617, 0.7164, 0.3402], ["N", 0.0614, 0.0517, 0.2056], ["Si", 0.0908, 0.5792, 0.1711]]}, "run_times": ["r²SCAN and HSE06 on the channel's crystal in our DFT code (4 atoms): 11 s on 16 vCPUs (Intel Xeon).", "melt, quench and vibrations of the glass with PET-MAD, 6 runs (134 atoms): 1,958 to 2,978 s each on 4 vCPUs (AMD EPYC, Intel Xeon).", "r²SCAN relaxation of the glass in our DFT code, 6 runs (134 atoms): 81 to 222 s each on 16 vCPUs (AMD EPYC, Intel Xeon).", "levels of the glass in our DFT code, once with HSE06 and twice with dielectric-dependent PBE0, 6 runs (134 atoms): 205 to 304 s each on 16 vCPUs (AMD EPYC).", "melt and quench of the insulator on the channel with PET-MAD, 10 runs (317 atoms): 1,089 to 10,343 s each on 16 vCPUs (AMD EPYC, Intel Xeon).", "r²SCAN relaxation of the stack in our DFT code, 10 runs (407 atoms): 292 to 1,102 s each on 16 vCPUs (AMD EPYC, Intel Xeon)."]}